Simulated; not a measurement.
{"formula": "VCoPdPt", "space_group": "I-4m2", "property": "magnetic moments under pressure", "method": {"name": "r²SCAN, from cells of slightly less and more volume with the shape and atoms relaxed, at 0 K", "program": "dft", "known_error": "In our tests of r²SCAN on three strongly magnetic metals, the net moment's fall with pressure was within 12% of the measured one in two of them, but three times too small in YFe₂, and in 29 crystals whose d ln m/d ln V was 1 or more, another meta-GGA found no magnetic order in half, and typically differed by a factor of two in the rest."}, "notes": ["The values leave out spin–orbit coupling.", "The remaining notes are on the crystal's structure and ground state.", "r²SCAN puts the magnetic metals Cr, Fe and Co too low in energy beside many of their compounds, so one that has been made can seem unstable, most of all where that element is among its competing phases.", "r²SCAN can give a metal moments that are too large, or that the real one lacks, and can choose the wrong order."], "values": {"log_moment_slope_with_log_volume": 1.83, "hydrostatic_bulk_modulus_GPa": 193}, "structure": {"cell": {"a": 3.802, "c": 7.595}, "sites": [["V", "2a", 0, 0, 0], ["Co", "2c", 0, 0.5, 0.25], ["Pd", "2b", 0, 0, 0.5], ["Pt", "2d", 0, 0.5, 0.75]], "relaxed_in": "r²SCAN", "starting_structure": "a calculated one from the Alexandria database"}, "ground_state": {"method": "r²SCAN", "program": "dft", "energy_above_hull_meV_per_atom": 83, "magnetic_order": "ferrimagnetic"}, "notes_on_the_results": {"notes": ["With 2% less and more volume (steps of 0.02 in ln V), and the shape and atoms relaxed, in the same magnetic order, the pressure changes by +4.06 and −3.65 GPa, which is a bulk modulus of 193 GPa. Each 1% of volume changes a by 0.35% and c by 0.29%.", "The integral of the spin density's size, which is 1.00 μB per atom, changes by −3.66% when squeezed and by +3.66% when stretched, so d ln m/d ln V is 1.83. The net moment changes by +0.043 and −0.047 μB per formula unit."]}, "run_times": {"this_property": ["r²SCAN relaxation in a fixed cell, 7 runs (4 atoms, 3,888 k-points, spin-polarised, 1 step): 10 to 25 s each on 16 vCPUs, summing to 2.1 min."]}}